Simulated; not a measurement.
{"formula": "ZnF2", "space_group": "Pbcn", "property": "quasiparticle band gap", "method": {"name": "G₀W₀ from r²SCAN, without phonons or spin–orbit coupling, but for the values that name the coupling", "program": "dft", "known_error": "In ZnO that is probably partly because our basis is incomplete."}, "notes": ["For the gap with spin–orbit coupling, each band edge is moved as the coupling moves it in r²SCAN.", "Excitons absorb light below this gap: in our calculations on halides by 0.1 eV in a network with a narrow gap, as in PbI₂, and by 0.5 to 2.3 eV where the gap is wide or the complexes are separate, as in NaCl, LiF and Cs₂TiBr₆.", "The DFT code gives the quasiparticle levels, and our own scripts extrapolate them in plane waves and k-points and interpolate them onto a denser mesh of k-points.", "Coordinates of k are in the reciprocal axes of the conventional cell."], "caution": "Some of these results are doubtful; see the notes after them.", "values": {"band_gap_eV": 8.11, "gap_type": "indirect, but nearly direct", "valence_top_at": "near k = (0.14, 0, 0.17)", "conduction_bottom_at": "Γ", "least_direct_gap_eV": 8.13, "least_direct_gap_at": "Γ", "numerical_error_eV": 0.15, "quasiparticle_weight_at_valence_top": 0.81, "quasiparticle_weight_at_conduction_bottom": 0.87, "gap_between_the_same_states_in_r²SCAN_eV": 4.44, "gap_between_the_same_states_with_bare_exchange_eV": 17.7, "band_gap_with_spin_orbit_eV": 8.12, "gap_type_with_spin_orbit": "direct, or nearly so", "valence_top_with_spin_orbit_at": "Γ", "least_direct_gap_with_spin_orbit_eV": 8.12}, "measured": ["Measured on ZnF2 (P42/mnm): band gap 7.0 eV."], "structure": {"cell": {"a": 4.675, "b": 5.659, "c": 5.138}, "sites": [["Zn", "4c", 0, 0.162, 0.25], ["F", "8d", 0.2315, 0.1121, 0.5804]], "relaxed_in": "r²SCAN", "starting_structure": "a calculated one from the Materials Project"}, "ground_state": {"method": "r²SCAN", "program": "dft", "energy_above_hull_meV_per_atom": 0, "band_gap_eV": 4.43, "magnetic_order": "none"}, "notes_on_the_results": {"notes": ["At their nearest, the two edges' k-points lie 0.28 Å⁻¹ apart.", "Other k-points, in another valley or along a flat band, lie so near an edge in energy that whether the gap is direct is too close to tell. Taken at face value, the valence band is 0.02 eV lower at the zone-boundary point k = (0, 0, 0.5) than at a point near k = (0.14, 0, 0.17).", "In r²SCAN the valence-band top is at Γ, where G₀W₀'s band is too near its own top to tell which is higher.", "On 32 k-points, with the screening and the empty bands cut off at 100 eV, G₀W₀'s gap is an unconverged 7.88 eV. Extrapolating the mesh, from 16 and 32 points, changes that by −0.02 eV. Extrapolating the basis, by runs with harder PAW files and cutoffs of up to 260 eV on a coarser mesh, and by a remainder that is fitted to higher cutoffs in small cells, changes it by +0.25 eV. An edge lies between the mesh's points, where the correction is interpolated. The numerical error is about ±0.15 eV, mostly from the basis.", "Leaving out phonons usually makes so wide a gap wider than the real one, but G₀W₀ itself can fall short here, and the two errors then partly cancel: against measured gaps with the phonons' narrowing removed, G₀W₀ from r²SCAN was 0.3 eV too narrow in MgO and 0.9 in LiF.", "Spin–orbit coupling changes r²SCAN's gap by under 0.02 eV."]}, "run_times": {"this_property": ["G₀W₀@r²SCAN quasiparticle energies with their ground state, 6 runs (12 atoms): from 7 s (4 k-points, 361 bands, 100 eV screening cutoff) to 58 s (4 k-points, 1,362 bands, 260 eV screening cutoff) on 4 vCPUs (AMD EPYC), summing to 2.4 min.", "r²SCAN single point with band energies, 2 runs (12 atoms, 72 k-points): 6 s (bands at 7 k-points) and 6 s (bands at 2 k-points) on 4 vCPUs (AMD EPYC).", "r²SCAN+SOC single point with band energies (12 atoms, 72 k-points, with a search for the band edges over many further k-points): 8 s on 16 vCPUs (AMD EPYC).", "Together these used 12 vCPU-minutes."]}}